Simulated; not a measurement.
{"formula": "Ir3Ge2P2", "space_group": "P2_1/c", "property": "Bader charges", "method": {"name": "r²SCAN, with Bader's analysis of the density", "program": "our DFT code", "known_error": "In our tests on over 100 crystals, our DFT code's and VASP's mean charges of an element differed by 0.01 e in the median, and by about 0.3 e at most, in perchlorates, where our DFT code's match a calculation with all the electrons."}, "notes": ["Sites are numbered by element in the order of the structure's list, and are given only where an element's atoms differ by 0.05 e or more.", "A Bader charge is not an oxidation state: in a salt it's usually smaller, and in an alloy it also counts how the atoms share the space.", "Our own script averages the atoms' charges, and gives any maximum of the density on a bond between two like atoms of a non-metal or metalloid to those atoms.", "Electrons between the atoms, as in an electride, count as an atom's unless the density has a maximum there.", "The values leave out spin–orbit coupling."], "values": {"mean_charges_e": {"Ir": -0.46, "Ge": 0.54, "P": 0.15}, "charges_of_unlike_sites_e": {"Ir1": -0.56, "Ir2": -0.41}, "mean_basin_volumes_Å3": {"Ir": 18.4, "Ge": 15.2, "P": 15.2}}, "structure": {"cell": {"a": 6.33, "b": 6.326, "c": 6.271, "beta": 112.39}, "sites": [["Ir", "2a", 0, 0, 0], ["Ir", "4e", 0.3102, 0.0152, 0.7858], ["Ge", "4e", 0.1258, 0.6478, 0.8994], ["P", "4e", 0.36, 0.1629, 0.1535]], "relaxed_in": "r²SCAN", "starting_structure": "a calculated one from the Alexandria database"}, "ground_state": {"method": "r²SCAN", "program": "our DFT code", "energy_above_hull_meV_per_atom": 96, "magnetic_order": "none"}, "run_times": {"this_property": ["Our DFT code, r²SCAN single point with Bader charges (14 atoms, 392 k-points): 19 s on 16 vCPUs (AMD EPYC)."]}}